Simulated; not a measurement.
{"formula": "RbLiU2S5", "space_group": "I4/mcm", "property": "magnetic ordering temperature, exchange couplings and magnons", "method": {"name": "r²SCAN linear response, with a classical Monte Carlo", "program": "The DFT code and UppASD 6.0.2", "known_error": "Our tests had too few crystals with such spins to give its error."}, "notes": ["These values belong to the calculated collinear order, which may well not be the real one, and another order would have others.", "The spins are turned slightly, with all the electrons free to relax, and the energy is mapped on E = −Σ J e·e over pairs of unit vectors, so a positive J favours parallel spins.", "The response is on a k-mesh of 45 points, with 372 empty bands and a smearing of 0.05 eV.", "The Curie–Weiss temperature is much rougher than an ordering temperature, and can have the wrong sign where couplings compete.", "With the same couplings, quantum spins S would have mean-field and Curie–Weiss temperatures (S + 1)/S times as large as these classical ones.", "The remaining notes are on the crystal's structure and ground state.", "A partly filled 5f shell has several states in r²SCAN, and a calculation can end in one that is up to 0.1 eV per atom above the lowest, with another gap and another ranking of the magnetic orders.", "The ground state's moments on uranium are the spins alone, without the orbital moments that spin–orbit coupling brings. The real moments on uranium, and their order, may be quite different, or they may vanish.", "r²SCAN puts the filled 5f levels of uranium too high and the empty ones too low, so the real gap may be much wider than r²SCAN's.", "With spin–orbit coupling a gap in r²SCAN is usually too narrow, so it needn't be nearer the real one than the gap without.", "r²SCAN can choose the wrong magnetic order, or give one to a crystal that really has none."], "caution": "Some of these results are doubtful; see the notes after them.", "values": {"neel_temperature_K": null}, "structure": {"cell": {"a": 7.691, "c": 14.122}, "sites": [["Rb", "4a", 0, 0, 0.25], ["Li", "4b", 0, 0.5, 0.25], ["U", "8h", 0.1644, 0.6644, 0], ["S", "4c", 0, 0, 0], ["S", "16l", 0.1429, 0.6429, 0.3794]], "relaxed_in": "r²SCAN", "starting_structure": "a calculated one from the Alexandria database"}, "ground_state": {"method": "r²SCAN", "program": "dft", "energy_above_hull_meV_per_atom": 8, "magnetic_order": "antiferromagnetic"}, "notes_on_the_results": {"notes": ["Because of the f moments of U, none of the figures below is given as a value.", "In this calculation it is an insulator. Its spins are U 1.96 μB, with what they induce around them. Spin–orbit coupling is left out, and the functional describes the f moments of U badly, so what follows may be far from the truth.", "The chief couplings in meV, each with the first atom's number of such neighbours and how their spins lie: U–U +1.75 (0.5 at 3.58 Å, opposed), +1.06 (0.5 at 3.58 Å, opposed), +3.07 (4 at 4.06 Å, half opposed), +1.40 (2 at 5.75 Å, parallel), −0.74 (1 at 7.30 Å, opposed), +0.02 (2 at 7.30 Å, half opposed), +0.28 (4 at 7.44 Å, half opposed), −0.11 (4 at 7.69 Å, opposed).", "All of one atom's couplings add up to: U +2.95 meV. In such a sum each counts as positive where it favours this order. The model fades them out between 7 and 14 Å, and each sum is of the faded ones, though the chief couplings are given whole. Pairs that the crystal's symmetry relates have different couplings in this order, which no Heisenberg model on a rigid lattice would give. The couplings are therefore averaged, and then add up to: U +2.56 meV. In the model, parallel spins lie 7.0 meV per spin below this order, with the structure held.", "Cooled in UppASD, the model ends in another collinear order, 7.0 meV per spin below this order. That gain is 84.6% of the cooled state's energy. In that state the U–U pairs at 3.58 Å that are opposed in this order have a mean cosine of +1.00, and the U–U pairs at 4.06 Å that are opposed in this order have a mean cosine of +1.00. That is for the averaged couplings. With those that were calculated, a small turn lowers this order's energy markedly, so a canted state or another order may lie lower.", "In a classical Monte Carlo (UppASD) the cooled state orders at 39 K, against 64 K in mean field. That state isn't the collinear order that was calculated. Couplings from small turns may not hold so far from the calculated order, so they suggest only that turning some spins would lower it. In one direction its order has next to no stiffness, since its layers or chains are hardly coupled or since couplings cancel, and a lone layer or chain of such spins never quite orders. So the Monte Carlo's figure is only an estimate: the temperature at which the order spreads across the finite sample that was simulated, or across one of its layers. Whether and where the real crystal orders would depend on its anisotropy and on quantum fluctuations, which are left out. The Curie–Weiss temperature is +64 K for these classical spins.", "In our tests this response put near neighbours' couplings up to about 4 meV too far in favour of the order that it started from. With couplings as weak as these, that can decide whether the order is stable, and raise its temperature and its magnons' energies and speeds.", "The remaining notes are on the crystal's structure and ground state.", "The ground state's band edges weren't searched for again with spin–orbit coupling, so its gap with that may be too wide."]}, "run_times": {"this_property": ["r²SCAN single point (36 atoms, 3×3×3 k-mesh, spin-polarised, light settings): 23 s on 16 vCPUs (Intel Xeon).", "r²SCAN single point with exchange couplings (36 atoms, 45 k-points, spin-polarised): 11 min on 32 vCPUs (AMD EPYC).", "UppASD, classical Heisenberg Monte Carlo temperature scan with the model's ground state (8 spins and 368 couplings per cell, supercells of some thousands of spins): 31 s on 16 vCPUs (AMD EPYC).", "Together these used 6.3 vCPU-hours."]}}